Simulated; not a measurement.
{"formula": "Co3CrO8", "space_group": "Cc", "property": "altermagnetism and spin splitting", "method": {"name": "r²SCAN+U (U = 2.3 eV on Co and 1 eV on Cr)", "program": "dft", "known_error": "Its classing of a given order agreed with a second analysis for all 137 antiferromagnets in our tests, and r²SCAN overstated the largest splitting by 40% in the one metal that we set against photoemission (Yang et al., arXiv:2405.12575)."}, "notes": ["These values belong to the calculated collinear order, which may well not be the real one, and another order would have others.", "The remaining notes are on the crystal's structure and ground state.", "In our tests on oxides, the gap in r²SCAN with a U missed measured ones by 0.5 eV on average, and was about as often too wide as too narrow.", "r²SCAN+U can choose the wrong magnetic order, or give one to a crystal that really has none.", "With a U, an order of the d orbitals can distort a crystal far more than it really does."], "caution": "The crystal's structure or ground state is in some doubt; see the notes after the results.", "structure": {"cell": {"a": 5.56, "b": 9.651, "c": 8.616, "beta": 90.52}, "sites": [["Co", "4a", 0, 0.0836, 0], ["Co", "4a", 0.0043, 0.4157, 0.4972], ["Co", "4a", 0.2508, 0.1678, 0.4997], ["Cr", "4a", 0.2507, 0.3322, 0.2197], ["O", "4a", 0.0013, 0.4145, 0.1078], ["O", "4a", 0.0037, 0.0831, 0.6066], ["O", "4a", 0.0286, 0.2579, 0.3731], ["O", "4a", 0.2479, 0.3348, 0.6092], ["O", "4a", 0.2491, 0.1664, 0.1087], ["O", "4a", 0.2528, 0.4806, 0.3727], ["O", "4a", 0.2536, 0.0012, 0.8907], ["O", "4a", 0.4713, 0.2597, 0.3764]], "relaxed_in": "r²SCAN+U (U = 2.3 eV on Co and 1 eV on Cr)", "starting_structure": "a calculated one from the Materials Project"}, "values": {"is_altermagnet": true, "largest_spin_moment_within_a_sphere_μB": 1.73, "wave_type": "d", "mean_splitting_in_the_top_1_eV_of_filled_states_eV": 0.046, "mean_splitting_in_the_bottom_1_eV_of_empty_states_eV": 0.09, "largest_splitting_in_those_filled_states_eV": 0.222, "is_clearly_below_other_sorts_of_order": false, "best_other_order_less_best_altermagnet_meV_per_magnetic_atom": null}, "ground_state": {"method": "r²SCAN+U", "program": "dft", "energy_above_hull_meV_per_atom": 200, "magnetic_order": "antiferromagnetic", "kind_of_order_is_decided_in_this_method": false}, "notes_on_the_results": {"notes": ["In the calculated order, spins are opposed in all of the Co1–Co2 pairs at 2.76 Å and in all of the Co2–Co3 pairs at 2.76 Å. An element's sites are numbered as they come in the structure. The real crystal's pattern can be another.", "It is an altermagnet, of d-wave type. No translation or inversion takes one spin's atoms to the other's, but a glide reflection does. So the two spins' bands are split, with a sign that changes across two surfaces through Γ. Of the orders that were searched, the best that isn't an altermagnet came out no higher than it. That compares the best order of each sort on the structure and k-points of the search's rougher runs, and so leaves out what each gains by relaxing. An order that alternates from cell to cell is no altermagnet. For each of the 5 distinct ways to double the cell, the one that is most like this order was also run, with no atom moved from this order's own relaxed structure. The lowest of those, which alternates across the (001) planes, lies 3 meV per Co or Cr atom higher.", "The splittings leave out spin–orbit coupling, and are between each band and the same band of the other spin at its k-point. A mean splitting is over a mesh of 1,009 k-points that is skewed to keep off the planes where symmetry allows no splitting. The largest splitting found in the top 1 eV of the filled states is 0.22 eV, between −0.60 and −0.38 eV from the valence top, at the zone-boundary point k = (0.5, 0.5, −0.5). Bands are paired in order of energy, which understates a splitting where they cross. Here k is in the reciprocal axes of the conventional cell.", "Its class and wave type belong to the distorted crystal, and can be others in space group P6_3mc, with which the relaxation began.", "The remaining notes are on the crystal's structure and ground state.", "The crystal's relaxation began in space group P6_3mc with 24 atoms in the primitive cell, and didn't keep that symmetry.", "The magnetic order is undecided, since the lowest states are too close to rank with confidence.", "The magnetic order is in doubt, since the runs that ranked the orders may have filled the orbitals differently."]}, "run_times": {"this_property": ["r²SCAN+U single point with band energies, 2 runs (24 atoms, 180 k-points, bands at 252 k-points, spin-polarised): 1.7 to 3.1 min each on 16 vCPUs (AMD EPYC).", "r²SCAN+U single point, 6 runs (spin-polarised): from 34 s (24 atoms, 96 k-points) to 83 s (48 atoms, 48 k-points) on 16 vCPUs (AMD EPYC), summing to 5.7 min.", "Together these used 2.8 vCPU-hours."]}}